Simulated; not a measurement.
{"formula": "CsCrVI6", "space_group": "P312", "property": "effective masses", "method": {"name": "r²SCAN+U+rVV10 without spin–orbit coupling or phonons, as the bare bands' conductivity masses, averaged over each edge's carriers at 300 K", "program": "The DFT code and BoltzTraP2 26.3.1"}, "notes": ["A carrier's mass is the harmonic mean over directions.", "The distance to the next band is the least at one k-point, among the states within 0.1 eV of the edge.", "A density-of-states mass is that of one band with both spins which would hold as many carriers.", "The moments are held in their order, which a real crystal may have lost at 300 K. Another order, even of nearly the same energy, can halve or double a heavy mass.", "These masses can depend strongly on the U, and with the same U two codes differed by a quarter in one of our tests. Real carriers in such a crystal may hop as small polarons, which are left out.", "Coordinates of k are in the reciprocal axes of the conventional cell.", "The remaining notes are on the crystal's structure and ground state.", "In our tests on five chlorides and bromides, the gap in r²SCAN with a U was up to 1.5 eV too narrow.", "r²SCAN+U+rVV10 can choose the wrong magnetic order, or give one to a crystal that really has none."], "caution": "Some of these results are doubtful; see the notes after them.", "values": {"electron_mass_mₑ": 7.8, "electron_masses_by_direction_mₑ": {"in the ab plane": 7.3, "along c": 8.8}, "electron_density_of_states_mass_mₑ": 7.8, "effective_density_of_conduction_states_at_300_K_per_cm3": 5.4e+20, "conduction_bottom_at": "near k = (0.39, −0.2, 0.39)", "distance_to_the_next_conduction_band_of_its_spin_eV": 0.01, "distance_to_the_conduction_bottom_of_the_other_spin_eV": 1.87, "hole_mass_mₑ": 20, "hole_masses_by_direction_mₑ": {"in the ab plane": 20, "along c": 20}, "hole_density_of_states_mass_mₑ": 9.4, "effective_density_of_valence_states_at_300_K_per_cm3": 7.2e+20, "valence_top_at": "M", "distance_to_the_next_valence_band_of_its_spin_eV": 0.01, "distance_to_the_valence_top_of_the_other_spin_eV": 0.7}, "structure": {"cell": {"a": 7.176, "c": 8.693}, "sites": [["Cs", "1a", 0, 0, 0], ["Cr", "1d", "1/3", "2/3", 0.5], ["V", "1f", "2/3", "1/3", 0.5], ["I", "6l", 0.0087, 0.3635, 0.6825]], "relaxed_in": "r²SCAN+U+rVV10 (U = 1 eV on Cr and 1 eV on V)", "starting_structure": "a calculated one from the Alexandria database"}, "ground_state": {"method": "r²SCAN+U+rVV10", "program": "dft", "energy_above_hull_meV_per_atom": 66, "magnetic_order": "ferromagnetic", "kind_of_order_is_decided_in_this_method": false}, "notes_on_the_results": {"notes": ["The gap of these bands, 0.88 eV, is well under HSE06's, 1.64, but HSE06 can overstate the gaps of such compounds, so either may be the nearer.", "The remaining notes are on the crystal's structure and ground state.", "The magnetic order is undecided, since the lowest states are too close to rank with confidence."], "on_the_method": {"known_error": "We have no test on magnets or on bands as narrow as its electrons' and holes', whose masses depend strongly on the functional and the U, and whose real carriers often hop as small polarons."}}, "run_times": {"this_property": ["r²SCAN+U+rVV10 single point with band energies, 5 runs (9 atoms, 150 k-points, spin-polarised): from 14 s (bands at 1 k-point) to 1.8 min (bands at 320 k-points) on 16 vCPUs (Intel Xeon), summing to 4.8 min.", "BoltzTraP2, band interpolation and Boltzmann transport (9 atoms, 5 bands, 144 irreducible k-points): 5 s on 4 vCPUs (AMD EPYC).", "Together these used 77 vCPU-minutes."]}}